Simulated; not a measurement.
{"formula": "Hf4PS5", "space_group": "C2/m", "property": "optical response and colour of a metal", "method": {"name": "r²SCAN", "program": "dft", "known_error": "In our tests on 21 metals, its reflectance near 633 nm missed the measured one by 4 percentage points in the median, but by 19 to 28 in copper, TiN and AuAl₂, and in an earlier test by 38 in VN."}, "notes": ["The spectrum is that of independent particles, without local fields or spin–orbit coupling. The free electrons' damping isn't calculated, but taken as 0.1 eV. The transitions between bands are smeared by 0.1 eV, and their lifetimes, which would smooth peaks and dips, are left out.", "A reflectance is a flat surface's at normal incidence, and the colour is that of its mirror reflection in daylight. They and ε are means over polarisations. The film is free-standing and has that mean ε, and the sunlight is AM1.5G. The sphere is far smaller than the wavelength, and a value for a range is a mean over photon energy.", "The lowest plasmon is taken as the first energy at which ε₁ rises through zero with an ε₂ under 2, or under 5 if that zero is sharp. The strongest peak of energy loss can lie far higher."], "values": {"unscreened_plasma_energy_of_free_electrons_eV": 3.27, "least_unscreened_plasma_energy_over_polarisations_eV": 1.94, "polarisation_of_plasmon_and_onset": "in the direction in which the crystal conducts best", "lowest_plasmon_eV": 1.27, "interband_onset_eV": null, "width_of_clear_window_above_plasmon_eV": 0.06, "reflectance_percent": {"450 nm": 32, "550 nm": 35, "633 nm": 39, "650 nm": 39}, "permittivity_at_633_nm": {"ε1": 3.7, "ε2": 11}, "interband_ε2": {"0.5 eV": 6.1, "0.75 eV": 1.6, "1 eV": 8.4, "1.25 eV": 13, "1.5 eV": 8.6, "2 eV": 11, "3 eV": 6.2, "5 eV": 6.2}, "colour_CIELAB": {"L*": 66, "a*": 1, "b*": 5, "C*": 5}, "sunlight_absorbed_by_an_opaque_piece_percent": 58, "daylight_through_a_10_nm_film_percent": 43, "width_of_hyperbolic_range_eV": 0.57, "absorption_of_a_small_sphere_in_water_um2_per_um3": {"400 to 700 nm": 18, "700 to 1350 nm": 8.6}, "mean_interband_ε2_from_800_to_2500_nm": 7.5}, "structure": {"cell": {"a": 15.823, "b": 3.627, "c": 7.298, "beta": 102.59}, "sites": [["Hf", "4i", 0.1641, 0, 0.0882], ["Hf", "4i", 0.4988, 0, 0.757], ["P", "2a", 0, 0, 0], ["S", "2c", 0, 0, 0.5], ["S", "4i", 0.3308, 0, 0.167], ["S", "4i", 0.3346, 0, 0.671]], "relaxed_in": "r²SCAN", "starting_structure": "a calculated one from the Alexandria database"}, "ground_state": {"method": "r²SCAN", "program": "dft", "energy_above_hull_meV_per_atom": 32, "magnetic_order": "none"}, "notes_on_the_results": {"notes": ["The free electrons' plasma energy is 3.27 eV (4.1 along b, 3.4 at 10° from a and 1.9 nearly perpendicular to the ab plane). The plasmon is given for light polarised in the direction in which the crystal conducts best. With the transitions between bands, the lowest plasmon lies at 1.27 eV, where that polarisation's ε₁ rises through zero and ε₂, with the free electrons' part, is 1.7.", "Up to 8 eV, the mean ε₂ of the transitions between bands has local peaks of 13 at 1.2 eV, 12 at 1.8 eV and 8.8 at 6.4 eV. For light polarised in the direction in which the crystal conducts best, the ε₂ of the transitions between bands is already over 1 at 0.3 eV, the lowest energy that is looked at, so no onset is given. It stays under 1 from the plasmon up to 1.33 eV, which is a clear window of 0.06 eV, less than the transitions are smeared by.", "At 633 nm, by axis, ε is 2.4 + 14i at 49° from a, 3.7 + 10i at 37° from c and 4.9 + 9.6i along b. Depending on the polarisation, the reflectance runs from 33 to 48%, a contrast of 14 points by the unrounded values.", "Between 0.5 and 5 eV, a small sphere of it in water absorbs with its most prominent peak at 1.17 eV, where its cross-section for each volume is 21 μm² per μm³ and ε is −3.2 + 2.1i for the polarisation that absorbs most. By 5 eV that cross-section has risen further, to 35. The sphere's plasmon needs ε₁ near −3.5 and a small ε₂.", "From 0.64 eV to 1.21 eV the crystal is hyperbolic: ε₁ is negative for one polarisation and positive for another, and in both larger in size than ε₂. The loss matters least at 0.76 eV, where ε is −25 + 5.8i along b and 7.5 + 1.5i nearly perpendicular to the ab plane. Its lower end is set by the positive ε₁, and just beyond it ε is 2.2 + 2.8i nearly perpendicular to the ab plane. Its upper end is set by the negative ε₁, and just beyond it ε is −1.6 + 1.9i along b."]}, "run_times": {"this_property": ["r²SCAN single point with independent-particle optics (10 atoms, 288 k-points, 144-point k-mesh for the optics, 150 bands, k·p interpolation between the k-points): 2.4 min on 4 vCPUs (AMD EPYC)."]}}